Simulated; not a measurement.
{"formula": "YCu4In", "space_group": "F-43m", "property": "Seebeck coefficient against doping and temperature", "of": {"carriers": "holes"}, "method": {"name": "Boltzmann equation at a constant relaxation time, on HSE06's bands with spin–orbit coupling, as our own script fitted them to its levels and r²SCAN's", "program": "The DFT code and BoltzTraP2 26.3.1", "known_error": "In our tests on five undoped semimetals at 300 K, it had the wrong sign in two, and missed the measured coefficients by 8 to 79 μV/K, while it gave another, Fe₂VAl, a false gap of about 1 eV. In later tests with the DFT code on ScAs and WSi₂, whose bands overlap by over 1 eV, it had the right signs, and missed their small coefficients by up to 7 μV/K. Our only test on a doped crystal whose bands overlap by over 0.1 eV in r²SCAN was Cu₃SbSe₄, which is really a semiconductor, and there it missed measured coefficients by up to 370 μV/K."}, "notes": ["BoltzTraP2 interpolated the bands from 603 k-points that symmetry leaves distinct, and misses further points near the edges by about 1 meV.", "Each mass is that of one parabolic band with as many holes and the same conductivity or Seebeck coefficient. Those are of the holes alone, and count the undoped crystal's own among them.", "While one sign of carrier conducts, the coefficient depends on how the relaxation time changes with energy, and not on its length. The second set of values has scattering in proportion to the density of states, which in doped crystals missed measurements by more, nearly always falling short, and sometimes had the wrong sign. Among undoped semimetals it had the measured sign in CoSi, NbP, NbAs, TaAs and ScAs, but on r²SCAN's bands not in Fe₂VAl.", "Doping only moves the Fermi level in the static crystal's bands, which is crude at 10²¹ per cm³. Phonon drag and polarons are left out, and whether the crystal can be so doped or so heated isn't calculated."], "caution": "Some of these results are doubtful; see the notes after them.", "values": {"net_doping_per_cm3": [1e+18, 1e+19, 1e+20, 1e+21], "seebeck_coefficient_microvolt_per_K": {"300 K": [9, 19, 82, 76], "600 K": [13, 22, 96, 138], "900 K": [19, 25, 82, 173]}, "seebeck_coefficient_with_scattering_by_density_of_states_microvolt_per_K": {"300 K": [-92, -97, -86, 19], "600 K": [-78, -81, -98, -4], "900 K": [-69, -70, -83, -56]}, "conductivity_over_relaxation_time_1e18_per_ohm_m_s": {"300 K": [9.8, 9.8, 13, 77], "600 K": [16, 16, 18, 74], "900 K": [25, 25, 26, 73]}, "undoped_seebeck_coefficient_microvolt_per_K": {"300 K": 7, "600 K": 12, "900 K": 18}, "undoped_seebeck_coefficient_with_scattering_by_density_of_states_microvolt_per_K": {"300 K": -92, "600 K": -78, "900 K": -68}, "undoped_conductivity_over_relaxation_time_1e18_per_ohm_m_s": {"300 K": 9.8, "600 K": 16, "900 K": 25}, "undoped_carriers_of_each_sign_per_cm3": {"300 K": 3.2e+19, "600 K": 5.7e+19, "900 K": 9.7e+19}, "fermi_level_below_the_valence_band_top_eV": {"300 K": [0.0, 0.01, 0.05, 0.19], "600 K": [-0.04, -0.04, 0.01, 0.17], "900 K": [-0.09, -0.09, -0.04, 0.13]}, "conductivity_mass_in_electron_masses": {"300 K": [0.35, 0.35, 0.35, 0.37], "600 K": [0.36, 0.36, 0.37, 0.39], "900 K": [0.39, 0.39, 0.39, 0.41]}, "seebeck_mass_in_electron_masses": {"300 K": [1.6, 1.6, 1.6, 2.7], "600 K": [2.1, 2.1, 2.2, 2.9], "900 K": [2.6, 2.6, 2.7, 3.0]}, "highest_power_factor_over_relaxation_time_1e10_W_per_m_K2_s": {"300 K": 45, "600 K": 140, "900 K": 220}, "doping_at_that_power_factor_per_cm3": {"300 K": 1e+21, "600 K": 1e+21, "900 K": 1e+21}, "seebeck_coefficient_at_that_power_factor_microvolt_per_K": {"300 K": 76, "600 K": 138, "900 K": 173}, "overlap_of_these_bands_eV": 0.12}, "structure": {"cell": {"a": 7.178}, "sites": [["Y", "4a", 0, 0, 0], ["Cu", "16e", 0.6246, 0.6246, 0.6246], ["In", "4c", 0.25, 0.25, 0.25]], "relaxed_in": "r²SCAN", "starting_structure": "a calculated one from the Materials Project"}, "ground_state": {"method": "r²SCAN", "program": "dft", "energy_above_hull_meV_per_atom": 0, "magnetic_order": "none"}, "notes_on_the_results": {"notes": ["The bands are r²SCAN's, corrected by a fit to HSE06's own levels at 50 k-points. Near the edges the fit misses a point that is left out of it by about 10 meV, on average.", "The bands have an overlap of 0.12 eV, against an overlap of 0.18 eV in r²SCAN with spin–orbit coupling. A narrow gap or an overlap can change much with the method, and these results with it.", "Within 0.3 eV of their top, the valence bands have maxima at W (6 valleys), at a point near k = (0.37, 0.37, 0) (12 valleys, with one spin, 0.13 eV lower) and at a point near k = (0.38, 0.38, 0.01) (12 valleys, with one spin, 0.16 eV lower). Here k is in the reciprocal axes of the conventional cell. Valleys with a barrier of under 15 meV between them count as one. Where the coupling parts the spins, a valley that is named for a point may lie beside it.", "If the real crystal has a gap, even HSE06 may leave it too narrow or closed, since the structure was relaxed without one, which can move the bonds that set it.", "The undoped crystal's own electrons and holes change the coefficient by 10 μV/K or more up to 10²⁰ per cm³ at 300 K, up to 10²⁰ at 600 K and up to 10²¹ at 900 K, and the second set's often at heavier doping and lower temperature too. Those values hang on the overlap, and on giving electrons and holes the same relaxation time.", "The undoped values hang on the overlap, and the coefficient above all on the assumption that electrons and holes have the same relaxation time. At 300, 600 and 900 K the two sets disagree even in its sign, so the bands alone don't settle it.", "The highest power factor is sought among the dopings of 10¹⁷ to 10²¹ per cm³ that give the coefficient the carriers' own sign, and leave the Fermi level within 0.5 eV of the overlap. At 300, 600 and 900 K it is still rising at one of those limits. At 300 K its coefficient is under 100 μV/K in size, so the carriers' own conduction of heat would leave a poor thermoelectric.", "The remaining notes are on the crystal's structure and ground state.", "The ground state's bands, in r²SCAN, touch or overlap only slightly, and that functional can close a real gap."]}, "run_times": {"this_property": ["r²SCAN+SOC single point with band energies, 4 runs (6 atoms, 8×8×8 k-mesh): from 19 s (bands at 8 k-points) to 44 s (bands at 22 k-points) on 4 vCPUs (AMD EPYC), summing to 2.0 min.", "r²SCAN+SOC single point with band energies, 6 runs (6 atoms, 8×8×8 k-mesh): from 13 s (bands at 101 k-points) to 23 s (bands at 135 k-points) on 16 vCPUs (AMD EPYC), summing to 1.9 min.", "Gaussian-process model of a hybrid's correction to the bands, 4 runs: 2 to 3 s each on 4 vCPUs (Intel Xeon), summing to 9 s.", "HSE06+SOC single point with band energies, 3 runs (6 atoms, 4×4×4 k-mesh, light settings): from 3.4 min (bands at 12 k-points) to 5.3 min (bands at 18 k-points) on 16 vCPUs (AMD EPYC), summing to 14 min.", "BoltzTraP2, band interpolation and Boltzmann transport (6 atoms, 10 bands, 603 irreducible k-points): 28 s on 4 vCPUs (Intel Xeon).", "BoltzTraP2, band interpolation and search for valleys (6 atoms, 10 bands, 603 irreducible k-points): 28 s on 4 vCPUs (Intel Xeon).", "Together these used 4.3 vCPU-hours."]}}